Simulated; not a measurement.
{"formula": "MnMo6Se8", "space_group": "R-3", "property": "altermagnetism and spin splitting", "method": {"name": "r²SCAN", "program": "dft", "known_error": "Its classing of a given order agreed with a second analysis for all 137 antiferromagnets in our tests, so it is as sure as the calculated order and structure."}, "notes": ["These values belong to the calculated collinear order, which may well not be the real one, and another order would have others.", "The remaining notes are on the crystal's structure and ground state.", "Without a U, r²SCAN can turn an insulating sulfide or selenide with moments into a metal, as r²SCAN did GaV₄S₈ in our tests, though most such metals had no gap in HSE06 either.", "r²SCAN can give a metal moments that are too large, or that the real one lacks, and can choose the wrong order."], "caution": "The crystal's structure or ground state is in some doubt; see the notes after the results.", "values": {"is_altermagnet": false, "largest_spin_moment_within_a_sphere_μB": 4.32}, "structure": {"cell": {"a": 9.745, "c": 11.237}, "sites": [["Mn", "3a", 0, 0, 0], ["Mo", "18f", 0.0181, 0.1667, 0.4014], ["Se", "6c", 0, 0, 0.2216], ["Se", "18f", 0.0054, 0.3815, 0.255]], "relaxed_in": "r²SCAN", "starting_structure": "a calculated one from the Alexandria database"}, "ground_state": {"method": "r²SCAN", "program": "dft", "energy_above_hull_meV_per_atom": 40, "magnetic_order": "antiferromagnetic"}, "notes_on_the_results": {"notes": ["In the calculated order, spins are opposed in 2/3 of the Mn–Mn pairs at 6.76 Å and in 2/3 at 9.37 Å. The real crystal's pattern can be another.", "It isn't an altermagnet, since a translation takes one spin's atoms to the other's, which makes the two spins' bands the same at every k-point. None of the orders that were searched is one.", "The remaining notes are on the crystal's structure and ground state.", "A non-collinear magnetic order, of which none was calculated, is likely to be lower.", "In its magnetic order, a distortion shifts atoms by up to 0.01 Å, which is averaged out in the structure that is given.", "The ground state's Fermi level lies about 0.4 eV below a gap of about 0.8 eV, with 4 holes between them for every 30 atoms."]}}